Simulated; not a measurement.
{"material": "amorphous SiO₂/largely crystalline HfO₂ with an oxide layer of 50% Be and 50% Cs", "family": "dipole layers between amorphous silica and largely crystalline hafnia", "design": {"dopant": "Cs", "codopant": "Be", "share": 50}, "added_cations_1e14_per_cm2": {"Be": 3.63, "Cs": 3.63}, "method": "Learned potentials made this structure. NEP89 quenched the two films, and PET-MAD relaxed them, and then, with every mass set to 25 u, melted the middle of the stack at 5000 K, held it at 3200 K for 4.5 ps, cooled it to 1400 K in 9 ps and then to 100 K, and relaxed it. r²SCAN at 500 eV (PAW, Γ point, dipole correction) then relaxed it for up to 12 steps, towards 0.12 eV/Å. Atoms tagged 0 stayed where the potentials put them, and those tagged 2 moved as one body. The undoped stacks' and crystalline oxides' values were calculated beforehand in the DFT code, with the same PAW files. A threshold shift is the vacuum step of a blank, which is the same stack with a layer of HfO₂, less this stack's.", "check_against_measurements": "This method missed its check: for six elements, differences between mean shifts were 0.32 V off, where 0.25 was allowed and predicting no change gives 0.44. That supports a large change's direction, and not its size. The other quantities are unchecked. No measured shift was compared for Be. No measured shift was compared for Cs.", "limits": "There is no silicon channel, gate metal or fixed charge, and the layer was put at the interface by hand. The potentials have no explicit long-range electrostatics. PET-MAD's energies favour large dipoles more than r²SCAN's do, so it probably exaggerates differences between layers. The slab's free faces can set its gap. The melt's height is fixed by an assumed volume for each oxide, which the added thickness mostly repeats.", "note": "This is one small glass. Its step scatters from glass to glass by 0.6 to 1.2 V, depending on the layer, so only the mean of many is a prediction. A state's shares are as the DFT code divides it among the atoms, and another division would give other shares.", "zero_of_the_shifts": "The blank only adds HfO₂ to HfO₂, which should shift nothing, yet its vacuum step lies 0.26 ± 0.05 V from that of the stack with no layer, for an unknown cause. So the zero of these shifts is unsure by about that much, and those from the blank were mostly more negative than the measured ones.", "threshold_shift_of_all_cells_V": {"mean": -1.373, "standard_error": 0.101, "cells": 124, "mean_from_the_stack_with_no_layer": -1.105}, "r2SCAN": {"vacuum_step_hafnia_less_silica_eV": -1.523, "slab_gap_eV": 3.866, "highest_filled_state_shares": {"O": 0.95, "Si": 0.03, "Hf": 0.0, "Be": 0.02, "Cs": 0.0}, "lowest_empty_state_shares": {"O": 0.41, "Si": 0.0, "Hf": 0.58, "Be": 0.0, "Cs": 0.0}, "threshold_shift_V": 0.639, "largest_force_left_eV_per_angstrom": 0.098, "dopants": {"Be": {"effective_coordination_number": 3.03, "oxygen_bond_angstrom": 1.566, "share_of_its_oxygens_on_Si": 0.58, "share_of_its_oxygens_on_Hf": 0.42}, "Cs": {"effective_coordination_number": 7.13, "oxygen_bond_angstrom": 3.171, "share_of_its_oxygens_on_Si": 0.65, "share_of_its_oxygens_on_Hf": 0.42}}, "Si_O_Si_bridges": 43, "oxygens_on_one_Si": 10, "O_O_bonds": 0}, "structure_from_the_learned_potentials": {"cell_angstrom": [10.5, 10.5, 29.0], "elements": "O Si O O O O Si O O O Si O O Si O O Si Si Si O O Si O O O Si Si O Si O O O Si O O Si Si O O Si O Si O Si O O O O Si Si O O Si O O Si O O Si O O O O O O O Si O O O Si O O O Hf O O O O O Hf O O Hf O O Hf O O O Hf O O O Hf O O O Hf O Hf O O O O O O O O O O O Hf O O Hf Hf Hf O O Hf O O Hf Hf Hf Hf Hf Hf Hf O O O Hf Hf Hf O O O O O O Hf O Be O Cs O Be O Be Be Cs O Cs O Cs O", "tags": "01001000101100110111010010110011010010011000100000010010000101110110111111221222111211221221211221211122211212222211212222212122211111112111121211111111111111", "positions_angstrom": [[7.891, 5.193, 6.406], [9.272, 1.79, 10.396], [6.822, 0.282, 8.136], [1.609, 0.13, 8.087], [1.676, 1.337, 10.415], [0.536, 1.276, 5.965], [8.693, 3.921, 7.07], [8.406, 7.182, 8.108], [7.812, 5.196, 15.746], [0.491, 7.145, 8.0], [8.909, 4.656, 10.165], [7.749, 1.932, 9.932], [2.058, 3.404, 5.456], [9.74, 7.282, 9.046], [9.828, 6.002, 10.127], [7.205, 9.152, 10.032], [4.563, 2.6, 8.345], [9.116, 5.773, 16.525], [3.544, 3.887, 10.78], [7.459, 5.027, 10.771], [5.439, 8.671, 7.84], [3.072, 8.061, 11.773], [3.94, 5.146, 5.318], [1.858, 6.798, 5.727], [2.938, 5.11, 9.917], [4.308, 0.776, 6.016], [5.942, 5.59, 11.068], [4.412, 8.956, 12.096], [6.03, 9.64, 8.99], [7.02, 7.79, 5.933], [6.286, 0.318, 12.33], [3.832, 1.026, 12.024], [7.302, 1.797, 8.402], [9.644, 8.524, 10.113], [4.41, 7.724, 5.572], [0.564, 7.515, 6.404], [8.52, 9.402, 11.0], [9.622, 7.086, 5.776], [4.414, 2.258, 5.268], [2.33, 1.596, 11.871], [9.257, 0.408, 11.22], [1.221, 1.483, 8.889], [6.127, 2.892, 8.443], [3.434, 6.524, 6.054], [4.998, 4.259, 11.394], [3.928, 3.719, 7.39], [5.436, 10.142, 5.659], [4.317, 1.161, 7.608], [8.194, 6.815, 6.527], [3.628, 3.622, 5.802], [8.135, 2.38, 7.118], [1.794, 8.908, 12.277], [0.884, 2.815, 6.386], [3.536, 6.479, 7.664], [10.104, 1.567, 9.041], [1.424, 10.497, 6.465], [8.848, 4.271, 8.631], [2.868, 0.084, 5.728], [5.616, 8.594, 6.223], [9.535, 3.34, 11.005], [0.703, 9.109, 6.146], [5.985, 6.376, 12.437], [2.559, 3.25, 11.926], [4.936, 10.321, 9.962], [10.112, 3.799, 6.297], [3.822, 2.653, 9.754], [3.68, 6.448, 9.306], [1.507, 2.741, 7.902], [5.272, 6.281, 9.742], [8.198, 9.058, 12.542], [4.933, 10.402, 11.606], [3.048, 7.709, 10.126], [8.152, 0.435, 17.643], [6.629, 5.936, 20.125], [10.197, 0.554, 22.203], [8.45, 9.938, 21.916], [1.199, 9.139, 18.113], [6.698, 9.616, 23.728], [8.448, 7.214, 21.724], [8.445, 1.965, 21.717], [8.381, 10.215, 19.451], [3.359, 3.045, 19.378], [6.915, 8.398, 19.322], [4.947, 8.468, 23.305], [10.16, 0.682, 20.0], [6.442, 2.869, 16.209], [1.446, 8.47, 23.309], [1.446, 4.692, 21.919], [1.753, 6.63, 15.482], [4.946, 9.939, 21.913], [8.446, 3.216, 23.303], [4.708, 6.129, 14.784], [8.447, 4.689, 21.916], [1.424, 6.501, 18.05], [8.381, 6.9, 19.64], [3.198, 1.923, 23.672], [3.201, 7.174, 23.681], [9.607, 8.538, 19.476], [6.697, 5.803, 22.207], [3.3, 5.955, 20.083], [3.683, 6.618, 16.264], [6.67, 0.641, 20.094], [4.944, 4.691, 21.917], [6.694, 7.175, 23.676], [6.696, 1.924, 23.67], [0.777, 3.528, 19.068], [1.952, 1.086, 17.718], [4.943, 7.216, 21.721], [3.477, 8.435, 19.341], [4.944, 1.965, 21.716], [10.193, 1.922, 23.675], [1.446, 9.94, 21.916], [3.196, 0.554, 22.201], [1.443, 7.218, 21.726], [3.214, 0.587, 20.007], [0.921, 8.292, 16.255], [8.448, 8.468, 23.307], [2.348, 4.664, 18.852], [3.195, 9.616, 23.729], [1.443, 1.967, 21.719], [4.945, 3.216, 23.302], [10.198, 9.614, 23.732], [10.194, 7.172, 23.685], [1.094, 7.694, 19.591], [10.196, 5.806, 22.21], [1.418, 1.745, 19.519], [1.445, 3.218, 23.305], [6.698, 0.552, 22.201], [3.195, 5.806, 22.209], [6.606, 0.927, 16.531], [10.265, 6.178, 20.119], [8.337, 5.593, 18.041], [4.932, 0.637, 17.737], [6.578, 4.6, 17.348], [5.092, 7.237, 19.608], [5.03, 1.884, 19.564], [6.696, 4.364, 23.73], [5.15, 6.127, 17.745], [3.247, 8.614, 16.509], [6.137, 3.307, 18.786], [2.745, 4.773, 16.868], [10.196, 4.363, 23.732], [3.143, 9.987, 18.061], [3.195, 4.364, 23.732], [4.684, 6.466, 13.261], [10.41, 4.828, 16.337], [7.142, 3.197, 13.292], [0.829, 9.498, 14.772], [1.283, 5.5, 16.506], [9.616, 7.321, 16.362], [1.358, 9.936, 13.355], [7.201, 10.054, 13.312], [10.294, 6.757, 13.032], [1.462, 1.013, 13.087], [10.255, 1.73, 15.766], [7.026, 0.125, 14.827], [3.463, 2.643, 14.98], [3.311, 6.695, 12.586]]}, "structure_after_r2SCAN": {"cell_angstrom": [10.5, 10.5, 29.0], "elements": "O Si O O O O Si O O O Si O O Si O O Si Si Si O O Si O O O Si Si O Si O O O Si O O Si Si O O Si O Si O Si O O O O Si Si O O Si O O Si O O Si O O O O O O O Si O O O Si O O O Hf O O O O O Hf O O Hf O O Hf O O O Hf O O O Hf O O O Hf O Hf O O O O O O O O O O O Hf O O Hf Hf Hf O O Hf O O Hf Hf Hf Hf Hf Hf Hf O O O Hf Hf Hf O O O O O O Hf O Be O Cs O Be O Be Be Cs O Cs O Cs O", "tags": "01001000101100110111010010110011010010011000100000010010000101110110111111221222111211221221211221211122211212222211212222212122211111112111121211111111111111", "positions_angstrom": [[7.891, 5.193, 6.406], [9.283, 1.777, 10.388], [6.822, 0.282, 8.136], [1.609, 0.13, 8.087], [1.698, 1.33, 10.41], [0.536, 1.276, 5.965], [8.693, 3.921, 7.07], [8.406, 7.182, 8.108], [8.266, 4.875, 15.564], [0.491, 7.145, 8.0], [8.954, 4.633, 10.158], [7.759, 1.935, 9.93], [2.058, 3.404, 5.456], [9.74, 7.282, 9.046], [9.83, 6.007, 10.128], [7.226, 9.144, 10.007], [4.563, 2.6, 8.345], [9.629, 5.33, 16.317], [3.568, 3.878, 10.811], [7.496, 4.928, 10.757], [5.439, 8.671, 7.84], [3.141, 7.978, 11.732], [3.94, 5.146, 5.318], [1.858, 6.798, 5.727], [2.951, 5.092, 9.938], [4.308, 0.776, 6.016], [6.001, 5.556, 10.96], [4.394, 8.954, 12.146], [6.03, 9.64, 8.99], [7.02, 7.79, 5.933], [6.34, 0.193, 12.359], [3.926, 1.042, 11.998], [7.302, 1.797, 8.402], [9.687, 8.555, 10.051], [4.41, 7.724, 5.572], [0.564, 7.515, 6.404], [8.558, 9.383, 10.946], [9.622, 7.086, 5.776], [4.414, 2.258, 5.268], [2.395, 1.552, 11.853], [9.252, 0.402, 11.226], [1.221, 1.483, 8.889], [6.127, 2.892, 8.443], [3.434, 6.524, 6.054], [5.019, 4.288, 11.423], [3.928, 3.719, 7.39], [5.436, 10.142, 5.659], [4.317, 1.161, 7.608], [8.194, 6.815, 6.527], [3.628, 3.622, 5.802], [8.135, 2.38, 7.118], [1.8, 8.768, 12.138], [0.884, 2.815, 6.386], [3.536, 6.479, 7.664], [10.105, 1.544, 9.034], [1.424, 10.497, 6.465], [8.848, 4.271, 8.631], [2.868, 0.084, 5.728], [5.616, 8.594, 6.223], [9.595, 3.319, 10.984], [0.703, 9.109, 6.146], [6.061, 6.53, 12.193], [2.589, 3.205, 11.941], [4.947, 10.291, 9.981], [10.112, 3.799, 6.297], [3.858, 2.661, 9.769], [3.736, 6.381, 9.272], [1.507, 2.741, 7.902], [5.337, 6.12, 9.579], [8.298, 8.925, 12.461], [4.973, 10.355, 11.619], [3.206, 7.674, 10.094], [8.743, -0.072, 17.436], [7.201, 5.347, 19.85], [10.768, -0.032, 21.955], [9.02, 9.352, 21.668], [1.758, 8.629, 17.965], [7.268, 9.03, 23.48], [9.019, 6.628, 21.476], [9.016, 1.378, 21.469], [8.956, 9.678, 19.219], [3.895, 2.511, 19.114], [7.473, 7.822, 19.081], [5.517, 7.882, 23.057], [10.729, 0.131, 19.763], [7.042, 2.48, 16.044], [2.017, 7.884, 23.061], [2.017, 4.106, 21.671], [2.22, 6.206, 15.272], [5.517, 9.353, 21.665], [9.017, 2.629, 23.055], [5.069, 5.721, 14.489], [9.018, 4.103, 21.668], [1.994, 5.988, 17.827], [8.963, 6.357, 19.409], [3.769, 1.337, 23.424], [3.772, 6.588, 23.433], [10.177, 7.989, 19.271], [7.268, 5.217, 21.959], [3.842, 5.378, 19.836], [4.145, 6.127, 16.039], [7.223, 0.072, 19.851], [5.515, 4.105, 21.669], [7.264, 6.589, 23.428], [7.266, 1.337, 23.422], [1.307, 2.977, 18.789], [2.499, 0.546, 17.478], [5.514, 6.63, 21.473], [4.081, 7.89, 19.107], [5.515, 1.379, 21.468], [10.764, 1.336, 23.427], [2.017, 9.354, 21.668], [3.767, -0.032, 21.953], [2.014, 6.632, 21.478], [3.761, 0.035, 19.78], [1.443, 7.868, 16.08], [9.019, 7.882, 23.059], [2.866, 4.128, 18.565], [3.766, 9.03, 23.481], [2.014, 1.381, 21.471], [5.516, 2.629, 23.054], [10.769, 9.028, 23.484], [10.765, 6.586, 23.437], [1.661, 7.14, 19.384], [10.767, 5.219, 21.962], [1.968, 1.213, 19.271], [2.016, 2.632, 23.057], [7.269, -0.034, 21.953], [3.766, 5.22, 21.961], [7.136, 0.547, 16.46], [10.841, 5.612, 19.881], [8.958, 5.013, 17.85], [5.449, 0.155, 17.542], [7.145, 4.132, 17.236], [5.663, 6.678, 19.365], [5.563, 1.342, 19.358], [7.266, 3.778, 23.482], [5.656, 5.588, 17.504], [3.743, 8.136, 16.284], [6.713, 2.717, 18.586], [3.215, 4.245, 16.568], [10.767, 3.777, 23.484], [3.694, 9.457, 17.859], [3.765, 3.778, 23.484], [4.822, 6.338, 13.084], [10.898, 4.382, 16.03], [7.183, 3.07, 13.171], [1.209, 9.197, 14.713], [1.788, 5.002, 16.188], [10.132, 6.884, 16.257], [1.518, 9.755, 13.276], [7.291, 9.84, 13.239], [10.301, 6.683, 12.991], [1.584, 0.844, 13.047], [10.653, 1.454, 15.615], [7.252, -0.261, 14.76], [3.936, 1.818, 14.999], [3.408, 6.624, 12.55]]}, "run_times": ["melt and quench of 2 cells with the learned potential PET-MAD, 64 runs (158 atoms): 2,095 to 4,221 s each on 4 vCPUs (AMD EPYC, Intel Xeon).", "r²SCAN relaxation, 125 runs (158 atoms): 93 to 1,151 s each on 16 vCPUs (AMD EPYC, Intel Xeon).", "HSE06 single point, 4 runs (158 atoms): 336 to 896 s each on 16 vCPUs (AMD EPYC, Intel Xeon)."]}